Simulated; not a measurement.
{"formula": "InSb", "space_group": "F-43m", "property": "the electronic and static permittivities, Born charges and optical vibrations at Γ", "method": {"name": "the dielectric response, starting from the crystal as relaxed in PBE0", "program": "our DFT code", "as_run": ["Our DFT code calculated the response to a field and the vibrations at Γ by perturbation theory in PBE0, for the relaxed crystal."], "in_general": "Perturbation theory gives the electronic permittivity and, except in most magnets, the Born charges. Where it can't take the ground state's functional, another stands in. Harmonic vibrations give the ions' part. Against measurements, r²SCAN's electronic permittivity was typically 5% off (HSE06's 2%), at worst 31% high or 66% low, and the top frequency 3%. Across 120 crystals, r²SCAN's static permittivity was typically 4% off below 20, and 21% above. Our DFT code gives the electrons' response and force constants. A repeat uses VASP. Our own scripts take slopes where runs give only forces or Berry phases, impose symmetry and sum rules, find the modes, and apply Gonze and Lee's formulas."}, "notes": ["Our DFT code calculated the response to a field and the vibrations at Γ by perturbation theory in PBE0, for the relaxed crystal."], "caution": "Some of these results are doubtful; see the notes after them.", "values": {"electronic_permittivity": null, "static_permittivity": null, "refractive_index": null, "birefringence": null, "lowest_optical_vibration_at_Γ_in_cm⁻¹": null, "highest_vibration_at_Γ_without_the_longitudinal_shift_in_cm⁻¹": null, "highest_vibration_at_Γ_with_the_longitudinal_shift_in_cm⁻¹": null}, "structure": {"cell": {"a": 6.538}, "sites": [["In", "4a", 0, 0, 0], ["Sb", "4c", 0.25, 0.25, 0.25]], "relaxed_in": "PBE0", "starting_structure": "a measured one from the Crystallography Open Database"}, "notes_on_the_results": {"notes": ["This tool's values are printed only as calculated, and are too unsure to count as results. The response to a field didn't converge with the k-points of our usual mesh, nor with those of a finer one.", "Electronic permittivity ε∞, with the ions held: 12.80. Well below the gap and above the vibrations, the mean gives a refractive index of 3.577.", "Born charges in e, as means over directions: In +2.33, Sb −2.33.", "Static permittivity, with the ions free and the cell held: 14.8. The ions' part comes from the vibration at 179 cm⁻¹, whose kinetic energy is 51% In and 49% Sb.", "Optical vibrations at Γ, without the longitudinal shift, in cm⁻¹: 179* (×3). Those marked * are infrared-active. With the field that a long polar wave brings, the highest frequency in any direction is 192 cm⁻¹."], "on_the_method": {"caveats": ["This tool's values are printed only as calculated, and are too unsure to count as results."]}}, "run_times": {"this_calculation": ["Our DFT code, PBE0 DFPT Γ-point phonons with their ground state (2 atoms, 8×8×8 k-mesh): 50 s on 32 vCPUs (AMD EPYC).", "Our DFT code, PBE0 single point (2 atoms, 5×5×5 k-mesh): 15 s on 16 vCPUs (Intel Xeon).", "Our DFT code, PBE0 DFPT permittivity and Born charges with their ground state (2 atoms, 5×5×5 k-mesh): 26 s on 16 vCPUs (Intel Xeon).", "Our DFT code, PBE0 DFPT permittivity and Born charges with their ground state (2 atoms, 432 k-points): 70 s on 32 vCPUs (Intel Xeon).", "Together these used 75 vCPU-minutes."]}}